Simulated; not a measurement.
{"formula": "KRaUO4", "space_group": "I4mm", "property": "band gap", "method": {"name": "HSE06, without phonons or spin–orbit coupling", "program": "dft", "known_error": "We have no test on such magnets, and in our tests on four magnetic dioxides of actinides HSE06 missed the measured gap by 0.3 eV on average."}, "notes": ["Whether the gap is direct is judged in the zone of the magnetic cell, which is twice as large as the crystal's primitive cell and folds its bands.", "Spin–orbit coupling, which is left out, splits a partly filled f shell, and may change this gap markedly.", "The remaining notes are on the crystal's structure and ground state.", "Nearly all the compounds of Ra from which the hull is built are copies of like elements' compounds, so a missing competing phase is likelier than usual.", "The ground state's moments on uranium are the spins alone, without the orbital moments that spin–orbit coupling brings. The real moments on uranium, and their order, may be quite different, or they may vanish.", "r²SCAN+U can choose the wrong magnetic order, or give one to a crystal that really has none."], "values": {"band_gap_eV": 3.69, "gap_type": "indirect", "least_direct_gap_eV": 3.72, "band_gap_with_spin_orbit_eV": null, "sizes_of_the_largest_moments_within_atomic_spheres_μB": {"U": 0.84}}, "structure": {"cell": {"a": 4.407, "c": 13.599}, "sites": [["K", "2a", 0, 0, 0], ["Ra", "2a", 0, 0, 0.2983], ["U", "2a", 0, 0, 0.6433], ["O", "2a", 0, 0, 0.4937], ["O", "2a", 0, 0, 0.7971], ["O", "4b", 0, 0.5, 0.1523]], "relaxed_in": "r²SCAN+U (U = 1 eV on uranium)", "starting_structure": "a guess, made by putting other elements into another crystal's structure, with its cell estimated from like compounds, by learned potentials and a fit to DFT's volumes"}, "ground_state": {"method": "r²SCAN+U", "program": "dft", "energy_above_hull_meV_per_atom": 0, "band_gap_eV": 2.38, "band_gap_with_spin_orbit_eV": 1.97, "magnetic_order": "antiferromagnetic"}, "notes_on_the_results": {"notes": ["HSE06 with spin–orbit coupling isn't set up here for magnets. The change that the coupling makes in r²SCAN+U would leave a gap of 3.28 eV, but what it does to this partly filled shell there needn't hold in HSE06."]}, "run_times": {"this_property": ["HSE06 single point with band energies, 2 runs (14 atoms, 36 k-points, bands at 3 k-points, spin-polarised): 2.8 to 3.6 min each on 32 vCPUs.", "PBEsol+U single point, 2 runs (14 atoms, 3×3×3 k-mesh, spin-polarised): 42 to 46 s each on 4 vCPUs (Intel Xeon).", "PBEsol+U search for the lowest filling of the orbitals (14 atoms, 3×3×3 k-mesh, spin-polarised, light settings): 30 s on 4 vCPUs (Intel Xeon).", "Together these used 3.6 vCPU-hours."]}}